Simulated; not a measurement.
{"property": "binding energies and charge levels of a defect pair", "host": "zinc-blende ZnTe", "formula": "ZnTe", "space_group": "F-43m", "defect": "Al on a site of Zn next to Cl on a site of Te", "symbol": "Al_Zn–Cl_Te", "method": "The defects' values and the gaps are calculated by DFT, and not measured. The main ones are the hybrid HSE06's, with r²SCAN's beside them where those were obtained. The program is the DFT code, a plane-wave PAW code, at 420 eV, with one mean-value k-point in each supercell. In every functional the cell is held at r²SCAN's lattice, and the host's sites and the distances between them are r²SCAN's. At each charge r²SCAN relaxed many starts in the small cell (sites, bonds made or broken, spins and random moves), and the best of those in the main cell. HSE06 then relaxed the best few at the charges that might be stable, with further starts where a carrier might settle on one atom. Charged cells have Kumagai and Oba's correction (Phys. Rev. B 89, 195205), by our own code, with the static permittivity. Band edges are the perfect crystal's in the same functional, a hybrid's from a coarse mesh plus r²SCAN's change to a fine one, and they aren't shifted to the measured gap. As a check of the size, r²SCAN's lowest structures were relaxed again in the large cell. There is no spin–orbit coupling, dispersion term or vibrational energy. Each run's spin is collinear and fixed. Open shells with no net spin were tried only on dangling bonds in a covalent crystal, or where some moments had turned over by themselves. Holes on separate anions were mostly tried only with parallel spins, so their net spin is undecided.", "known_error": "Against 60 measured levels of pairs, most of them in Si and none a deep one in an oxide, this method's HSE06 missed by 0.09 eV on average and by at most 0.42, so close levels or spins may be in the wrong order, and 14 of the 60 came out metastable or at or beyond a band's edge. Against 18 measured binding energies HSE06 missed by 0.21 eV on average and by at most 0.74, nearly always binding too strongly. Other functionals' values weren't checked against measurements. Levels in wide-gap oxides and nitrides are probably less sure, since they move with the share of exact exchange. The large cell moved about 95% of r²SCAN's levels and bindings by 0.09 eV or less, though it tends to move a layered host's further. Searching 61 defects again, with three times the random moves, found a lower state in HSE06 for 5 of them, by 0.2 to 0.5 eV, and at 7 of 183 stable charges.", "definitions": "The two parts are nearest neighbours of their kinds of site, and an interstitial lies beside its partner or on an atom beside it. A binding energy is the separate parts' energy less the pair's, so it's positive where they attract. At a fixed charge the parts share it in the cheapest way that their counted states allow, which may leave a hole (h⁺) or an electron (e⁻) to the crystal. At a given Fermi level each has its own stable charge, and electrons come and go at that level. A neutral defect is the lowest of its neutral state and its charged ones with their carriers given to the crystal, at the band's edge or self-trapped. Each charge has the lowest sites, shape and spin that were found for it, so a level may join states on unlike sites. Levels are thermodynamic. Stable charges, structures and unlabelled values are HSE06's. A level at or just beyond an edge is of a localised state, and may lie inside the real gap, above all where HSE06's is too narrow. Another functional's values are for the same charges, from its own valence band, and may lie outside its own gap. They're left out where no such state was obtained in it, or its lowest isn't counted. A state isn't counted if a carrier has over 30% of its weight spread on the far half of the atoms, so shallow, hydrogen-like levels are missing, and such a donor or acceptor shows as charged across the gap. Nor is one in which the host breaks down at an extreme charge, by joining its anions with more holes than the parts bring or by further atoms leaving their sites, though most that have a milder charge's shape do count, as do most pairs with v_O at +2. Such states weren't searched in full. A state's energy is its cell's less the perfect cell's, with its electrons exchanged at the valence band's top and no reservoir for its atoms. Its nearest atoms are in Å from its middle. An atom's moment is the spin in its share of the cell, which can be a neighbour's dangling bond's. A small v is a vacancy.", "notes_with_values_in_HSE06_unless_they_name_another_method": ["Some of these results are doubtful; see the notes after them."], "band_gap_eV": {"HSE06": 2.24, "r2SCAN": 1.79}, "binding_energies": {"at_fixed_charge": [{"reaction": "Al_Zn(+1) + Cl_Te(+1) → Al_Zn–Cl_Te(+2)", "binding_eV": {"HSE06": -0.23, "r2SCAN": -0.19, "r2SCAN_in_the_large_cell": -0.19}}, {"reaction": "Al_Zn(+1) + Cl_Te(-1) → Al_Zn–Cl_Te(0)", "binding_eV": {"HSE06": 0.66, "r2SCAN": 0.61, "r2SCAN_in_the_large_cell": 0.61}}, {"reaction": "Al_Zn(+1) + Cl_Te(-1) + 2 e⁻ → Al_Zn–Cl_Te(-2)", "binding_eV": {"HSE06": 0.84}}], "by_fermi_level_in_HSE06": [{"fermi_level": "the valence band's top", "reaction": "Al_Zn(+1) + Cl_Te(+1) → Al_Zn–Cl_Te(+2)", "binding_eV": {"HSE06": -0.23}}, {"fermi_level": "mid-gap", "reaction": "Al_Zn(+1) + Cl_Te(+1) → Al_Zn–Cl_Te(+2)", "binding_eV": {"HSE06": -0.23}}, {"fermi_level": "the conduction band's bottom", "reaction": "Al_Zn(+1) + Cl_Te(-1) + 2 e⁻ → Al_Zn–Cl_Te(-2)", "binding_eV": {"HSE06": 0.84}}], "between_neutral_defects_in_HSE06": {"binding_eV": {"HSE06": 1.54}, "with_their_carriers_in_the_crystal": ["Al_Zn(+1)", "Cl_Te(+1)"]}, "further_apart_in_r2SCAN": {"charge": 2, "about": "Some pairings beyond nearest neighbours, on the nearest pair's kinds of site, each relaxed once at its spin, with no search. A negative energy means that it's bound more strongly.", "pairings": [{"sites_apart_Å": 5.07, "energy_above_the_nearest_pair_eV": {"r2SCAN": 0.03}}]}}, "stable_charges_in_HSE06": [2, 0, -2], "charge_transition_levels": [{"transition": "(+2/0)", "above_valence_band_eV": {"HSE06": 1.35, "r2SCAN": 1.04, "r2SCAN_in_the_large_cell": 1.04}, "below_conduction_band_in_HSE06_eV": 0.88}, {"transition": "(0/-2)", "above_valence_band_eV": {"HSE06": 2.15, "r2SCAN": 1.78, "r2SCAN_in_the_large_cell": 1.79}, "below_conduction_band_in_HSE06_eV": 0.09}], "levels_of_metastable_charges_between": [{"transition": "(+2/+1)", "above_valence_band_eV": {"HSE06": 1.72, "r2SCAN": 1.37}, "below_conduction_band_in_HSE06_eV": 0.52}, {"transition": "(+1/0)", "above_valence_band_eV": {"HSE06": 0.99, "r2SCAN": 0.71}, "below_conduction_band_in_HSE06_eV": 1.24}, {"transition": "(-1/-2)", "above_valence_band_eV": {"HSE06": 1.87, "r2SCAN": 1.58}, "below_conduction_band_in_HSE06_eV": 0.36}], "parts_alone": {"Al_Zn": {"stable_charges_in_HSE06": [1], "charge_transition_levels": [], "levels_at_or_just_beyond_an_edge_in_HSE06": [{"transition": "(+1/-1)", "above_valence_band_eV": {"HSE06": 2.27, "r2SCAN": 1.94, "r2SCAN_in_the_large_cell": 1.94}, "below_conduction_band_in_HSE06_eV": -0.03}]}, "Cl_Te": {"stable_charges_in_HSE06": [1, -1], "charge_transition_levels": [{"transition": "(+1/-1)", "above_valence_band_eV": {"HSE06": 1.8, "r2SCAN": 1.45, "r2SCAN_in_the_large_cell": 1.44}, "below_conduction_band_in_HSE06_eV": 0.44}], "levels_of_metastable_charges_between": [{"transition": "(0/-1)", "above_valence_band_eV": {"HSE06": 1.27, "r2SCAN": 0.93, "r2SCAN_in_the_large_cell": 0.92}, "below_conduction_band_in_HSE06_eV": 0.96}]}}, "states": [{"method": "HSE06", "charge": 2, "stable_for_fermi_levels_eV": [0.0, 1.35], "net_spin_μB": 0, "structure": "One Cl lies 0.46 Å from a 4-fold site of Te, with 1 Al at 2.20 Å, 3 Zn at 3.29 to 3.30 Å and 3 Te at 3.94 to 3.95 Å. One Al lies on a 4-fold site of Zn, with 1 Cl at 2.20 Å and 3 Te at 2.62 to 2.63 Å. Those two atoms are 2.20 Å apart.", "energy_eV": {"HSE06": 8683.813}, "of_which_Kumagai_Oba_correction_eV": 0.323, "nearest_atoms": ["Cl -0.63 0.63 -0.63", "Al 0.63 -0.63 0.63", "Te -0.88 -2.15 2.15", "Te 2.15 0.88 2.15", "Te 2.15 -2.15 -0.88", "Zn -2.69 -0.91 -2.69", "Zn -2.69 2.69 0.91", "Zn 0.91 2.70 -2.69"]}, {"method": "HSE06", "charge": 1, "stable_for_fermi_levels_eV": null, "net_spin_μB": 1, "structure": "One Cl lies 0.61 Å from a 4-fold site of Te, with 3 Zn at 2.55 to 2.57 Å and 1 Al at 3.23 Å. One Al lies on a 4-fold site of Zn, with 3 Te at 2.67 Å and 1 Cl at 3.23 Å. Those two atoms are 3.23 Å apart. Its largest moments, in μB, are 0.55 on Al.", "energy_eV": {"HSE06": 8685.531}, "of_which_Kumagai_Oba_correction_eV": 0.063}, {"method": "HSE06", "charge": 0, "stable_for_fermi_levels_eV": [1.35, 2.15], "net_spin_μB": 0, "structure": "One Cl lies 0.89 Å from a 4-fold site of Te, with 3 Zn at 2.43 to 2.70 Å. One Zn lies between the sites, with 1 Al at 2.50 Å, 1 Cl at 2.70 Å and 2 Te at 2.73 Å. One Al lies 0.51 Å from a 4-fold site of Zn, with 1 Zn at 2.50 Å and 3 Te at 2.66 to 2.80 Å. A 4-fold site of Zn is empty, 2.96 Å from the Cl, 1.48 Å from the Zn and 3.95 Å from the Al.", "energy_eV": {"HSE06": 8686.522}, "of_which_Kumagai_Oba_correction_eV": 0, "nearest_atoms": ["Cl -1.92 0.01 -0.01", "Zn 0.75 -0.25 0.25", "Al 0.75 1.51 -1.51", "Zn -2.87 -1.37 -1.77", "Zn -2.87 1.77 1.37", "Te -1.01 -2.67 2.67", "Te 1.89 0.28 2.68", "Te 1.89 -2.68 -0.28", "Te 2.10 3.44 -0.27", "Te 2.11 0.27 -3.44", "Te -0.94 3.09 -3.09", "Zn 3.53 -1.33 -1.83", "Zn 3.53 1.83 1.33"], "next_state_found": {"method": "HSE06", "higher_by_eV": {"HSE06": 0.1}, "net_spin_μB": 0, "structure": "One Al lies between the sites, with 1 Cl at 2.35 Å, 1 Zn at 2.50 Å and 2 Te at 2.76 Å. One Cl lies 0.95 Å from a 4-fold site of Te, with 1 Al at 2.35 Å and 2 Zn at 2.66 Å. A 4-fold site of Zn is empty, 1.47 Å from the Al and 2.62 Å from the Cl. Those two atoms are 2.35 Å apart."}}, {"method": "HSE06", "charge": -1, "stable_for_fermi_levels_eV": null, "net_spin_μB": 1, "structure": "One Cl lies between the sites, with 1 Al at 2.21 Å and 1 Zn at 2.41 Å. One Al lies between the sites, with 1 Cl at 2.21 Å, 2 Zn at 2.56 Å and 1 Te at 2.92 Å. A 4-fold site of Te is empty, 1.47 Å from the Cl and 1.11 Å from the Al. A 4-fold site of Zn is empty, 2.24 Å from the Cl and 2.30 Å from the Al. The two empty sites are 2.65 Å apart. Those two atoms are 2.21 Å apart. Its largest moments, in μB, are 0.29 on Al, 0.18 on Zn and 0.18 on Zn.", "energy_eV": {"HSE06": 8688.945}, "of_which_Kumagai_Oba_correction_eV": 0.147}, {"method": "HSE06", "charge": -2, "stable_for_fermi_levels_eV": [2.15, 2.24], "net_spin_μB": 0, "structure": "One Zn lies between the sites, with 1 Al at 2.48 Å, 2 Te at 2.70 to 2.79 Å, 1 Cl at 2.73 Å and 1 Zn at 3.45 Å. One Zn lies between the sites, with 1 Al at 2.48 Å, 2 Te at 2.70 to 2.78 Å, 1 Cl at 2.76 Å and 1 Zn at 3.44 Å. One Al lies 0.77 Å from a 4-fold site of Zn, with 2 Zn at 2.48 Å and 3 Te at 2.66 to 3.02 Å. One Cl lies between the sites, with 3 Zn at 2.29 to 2.76 Å. A 4-fold site of Zn is empty, 1.44 Å from the Zn, 4.23 Å from the Zn and 3.75 Å from the Al. A 4-fold site of Zn is empty, 4.22 Å from the Zn, 1.43 Å from the Zn and 3.74 Å from the Al. A 4-fold site of Te is empty, 2.12 Å from the Zn, 2.13 Å from the Zn and 2.16 Å from the Al.", "energy_eV": {"HSE06": 8690.817}, "of_which_Kumagai_Oba_correction_eV": 0.495, "nearest_atoms": ["Zn 1.67 -0.90 -0.01", "Zn -0.90 1.69 0.01", "Al 1.13 1.15 -1.30", "Cl -1.04 -1.06 -0.20", "Zn -2.01 -2.02 -2.03", "Te -3.26 -0.21 2.45", "Te -0.21 -3.26 2.45", "Te 2.74 -0.29 2.49", "Te -0.29 2.75 2.50", "Te -3.32 2.75 -0.54", "Te 2.75 -3.32 -0.55", "Te 2.92 2.93 -0.45", "Te -0.16 2.69 -3.51", "Te 2.70 -0.16 -3.51", "Zn -1.80 4.24 -2.11", "Zn 4.25 -1.81 -2.12", "Te -3.50 -3.51 -0.48", "Zn 1.27 4.32 1.09", "Zn 4.32 1.27 1.09"], "next_state_found": {"method": "HSE06", "higher_by_eV": {"HSE06": 0.22}, "net_spin_μB": 0, "structure": "One Al lies between the sites, with 1 Cl at 2.32 Å, 1 Zn at 2.51 Å and 2 Te at 2.78 to 2.86 Å. One Cl lies between the sites, with 1 Al at 2.32 Å and 1 Zn at 2.40 Å. One Zn lies between the sites, with 1 Zn at 2.45 Å and 2 Te at 2.73 to 2.76 Å. A 4-fold site of Zn is empty, 1.52 Å from the Al, 2.29 Å from the Cl and 4.18 Å from the Zn. A 4-fold site of Zn is empty, 4.09 Å from the Al, 3.22 Å from the Cl and 1.24 Å from the Zn. A 4-fold site of Te is empty, 1.93 Å from the Al, 1.36 Å from the Cl and 2.15 Å from the Zn."}}], "search": {"charges_tried": [-4, -3, -2, -1, 0, 1, 2, 3, 4], "r2SCAN_relaxations_in_the_small_cell": 397, "r2SCAN_relaxations_in_the_main_cell": 51, "HSE06_relaxations": 21}, "host_crystal": {"lattice": "relaxed in r²SCAN", "primitive_cell_Å": ["3.0569 -3.0569 0.0000", "-3.0569 0.0000 -3.0569", "3.0569 3.0569 0.0000"], "atoms_Å": ["Zn 0.0000 0.0000 0.0000", "Te 1.5284 -1.5284 -1.5284"], "static_permittivity_in_r2SCAN_xx_yy_zz": [10.5, 10.5, 10.5], "supercells": {"small": {"atoms": 64, "nearest_image_Å": 12.2}, "main": {"atoms": 216, "nearest_image_Å": 18.3, "matrix": [[-3, -6, -3], [-3, 0, 3], [-3, 0, -3]], "k_point": [0.23, -0.23, -0.25]}, "large": {"atoms": 384, "nearest_image_Å": 24.5}}}, "notes_on_the_results": {"notes_with_values_in_HSE06_unless_they_name_another_method": ["Al_Zn–Cl_Te(0) has more of the host's atoms off their sites than at +2, so its further carriers may be held by the rearranged host as much as by the defect.", "Al_Zn–Cl_Te(-2) is metastable: in r²SCAN the same atoms are 0.29 eV lower as another defect, which isn't counted and wasn't itself searched. There: One Al lies 0.81 Å from a 4-fold site of Te, with 1 Cl at 2.21 Å and 2 Zn at 2.40 Å. One Cl lies between the sites, with 1 Al at 2.21 Å and 1 Zn at 2.37 Å. A 4-fold site of Zn is empty, 2.48 Å from the Al and 2.26 Å from the Cl. Those two atoms are 2.21 Å apart.", "Al_Zn–Cl_Te(-2) is metastable: in HSE06 the same atoms are 0.23 eV lower as another defect, which isn't counted and wasn't itself searched. There: One Cl lies between the sites, with 1 Al at 2.23 Å and 1 Zn at 2.36 Å. One Al lies 0.89 Å from a 4-fold site of Te, with 1 Cl at 2.23 Å and 2 Zn at 2.42 Å. A 4-fold site of Zn is empty, 2.25 Å from the Cl and 2.39 Å from the Al. Those two atoms are 2.23 Å apart.", "Al_Zn–Cl_Te(-2) has more of the host's atoms off their sites than at +2, so its further carriers may be held by the rearranged host as much as by the defect.", "In r²SCAN, at some Fermi levels, the atoms of Al_Zn–Cl_Te are lower as another defect of charge -2, which isn't counted. There: One Al lies 0.81 Å from a 4-fold site of Te, with 1 Cl at 2.21 Å and 2 Zn at 2.40 Å. One Cl lies between the sites, with 1 Al at 2.21 Å and 1 Zn at 2.37 Å. A 4-fold site of Zn is empty, 2.48 Å from the Al and 2.26 Å from the Cl. Those two atoms are 2.21 Å apart.", "No state of Al_Zn–Cl_Te(-3) was found, as each relaxation that ended had changed it into other defects or distorted the whole cell.", "Cl_Te(-1) has more of the host's atoms off their sites than at +1, so its further carriers may be held by the rearranged host as much as by the defect."]}, "run_times": ["search of many r²SCAN relaxations, four at a time, in the small cell, 13 runs (64 atoms): 1,380 to 5,031 s each on 16 vCPUs (AMD EPYC, Intel Xeon).", "r²SCAN relaxation, in the main cell, 53 runs: 6 to 31 s each on one H100.", "HSE06 band edges, in the primitive cell (2 atoms): 12 s on 32 vCPUs (AMD EPYC).", "r²SCAN band edges, in the primitive cell, 2 runs (2 atoms): 6 to 27 s each on 32 vCPUs (AMD EPYC).", "HSE06 relaxation, in the main cell, 22 runs: 19 to 115 s each on one H100.", "r²SCAN relaxation, in the large cell, 4 runs: 12 to 21 s each on one H100."]}